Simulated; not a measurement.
{"formula": "Ni2(OH)3Cl", "space_group": "R-3m", "property": "band gap", "method": {"name": "HSE06, without phonons or spin–orbit coupling", "program": "dft", "known_error": "In our tests on 44 magnetic insulators of 3d metals, HSE06 missed the measured gap, mostly an edge of absorption, by 0.7 eV on average, and was usually too wide."}, "notes": ["The least direct gap is taken within one spin.", "Excitations within a partly filled d shell can absorb light far below this gap.", "Coordinates of k are in the reciprocal axes of the conventional cell.", "The remaining notes are on the crystal's structure and ground state.", "r²SCAN+U can choose the wrong magnetic order, or give one to a crystal that really has none."], "caution": "The crystal's structure or ground state is in some doubt; see the notes after the results.", "structure": {"cell": {"a": 6.728, "c": 14.433}, "sites": [["Ni", "3a", 0, 0, 0], ["Ni", "9d", 0.5, 0, 0.5], ["O", "18h", 0.1312, 0.8688, 0.0972], ["H", "18h", 0.1274, 0.8726, 0.5978], ["Cl", "6c", 0, 0, 0.2787]], "relaxed_in": "r²SCAN+U (U = 2.4 eV on Ni)", "starting_structure": "a guess, made by putting other elements into another crystal's structure, and relaxing or resizing it with learned potentials"}, "values": {"band_gap_eV": 4.12, "gap_type": "between opposite spins", "valence_top_at": "Γ", "conduction_bottom_at": "zone-boundary point k = (0, 0.5, 1)", "least_direct_gap_eV": 4.72, "least_direct_gap_at": "Γ", "sizes_of_the_largest_moments_within_atomic_spheres_μB": {"Ni": 1.73}}, "ground_state": {"method": "r²SCAN+U", "program": "dft", "energy_above_hull_meV_per_atom": 0, "band_gap_eV": 2.9, "magnetic_order": "ferromagnetic", "kind_of_order_is_decided_in_this_method": false}, "notes_on_the_results": {"notes": ["The valence top is in the majority spin, and the conduction bottom in the other.", "The remaining notes are on the crystal's structure and ground state.", "The magnetic order is undecided, since the lowest states are too close to rank with confidence.", "The gap depends on the order: in r²SCAN+U and on the same k-points, another state, with opposed spins and no net moment, has a gap that is 0.19 eV wider."]}, "run_times": {"this_property": ["HSE06 single point with band energies (18 atoms, 50 k-points, bands at 2 k-points, spin-polarised): 49 s on 16 vCPUs (Intel Xeon)."]}}